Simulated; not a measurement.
{"formula": "BaSc2Si3O10", "space_group": "P2_1/m", "property": "vacancy", "of": {"defect": "Ba vacancy", "charge": 0}, "method": {"name": "r²SCAN supercell, relaxed in a fixed cell", "program": "dft", "known_error": "In 25 pure metals the vacancy's energy was 0.3 eV from the measured one on average and up to 1.1 eV off, and five vacancies other than O's in compounds with a gap were 0.2 to 1.1 eV too low; no alloy or metallic compound was checked, and of magnetic compounds only two oxides, whose O vacancies were 0.3 and 0.9 eV too high."}, "notes": ["It is in a supercell of 128 atoms that repeats every 10.7 Å.", "In the compound the chemical potential of Ba is at most its element's, and wherever it is lower, the vacancy costs less by as much.", "Only the neutral defect was calculated, though in a crystal with a gap a charged one may cost less.", "The remaining notes are on the crystal's structure and ground state.", "The gap in r²SCAN is typically 20 to 30% too narrow, by our tests."], "caution": "Some of these results are doubtful; see the notes after them.", "structure": {"cell": {"a": 5.281, "b": 11.948, "c": 6.602, "beta": 107.19}, "sites": [["Ba", "2e", 0.2396, 0.25, 0.4758], ["Sc", "4f", 0.1518, 0.6018, 0.1777], ["Si", "2e", 0.427, 0.25, 0.0121], ["Si", "4f", 0.3028, 0.5537, 0.7104], ["O", "2e", 0.1238, 0.25, 0.8614], ["O", "2e", 0.6539, 0.25, 0.8928], ["O", "4f", 0.102, 0.5424, 0.8577], ["O", "4f", 0.1482, 0.6116, 0.4865], ["O", "4f", 0.4566, 0.0608, 0.6989], ["O", "4f", 0.4587, 0.1424, 0.1686]], "relaxed_in": "r²SCAN", "starting_structure": "a measured one from the Crystallography Open Database"}, "values": {"formation_energy_with_its_atom_put_in_its_element_eV": 11.16, "the_same_with_no_atom_moved_eV": 11.89, "element_as": "bcc Ba (space group Im-3m)", "change_of_net_moment_muB": 2.0}, "ground_state": {"method": "r²SCAN", "program": "dft", "energy_above_hull_meV_per_atom": 0, "magnetic_order": "none"}, "notes_on_the_results": {"notes": ["Relaxing moves the nearest atoms: 8 O by 0.02 to 0.27 Å outwards.", "The crystal's gap in r²SCAN is 5.42 eV, and the vacancy leaves 2.0 empty states in it, about 0.4 eV above the valence band. Further empty levels lie down to about 0.2 eV under the conduction band.", "Many real oxides, nitrides and halides trap a hole on one or two anions beside a cation's vacancy, and a functional without exact exchange tends to spread it. So such a vacancy's empty levels may lie much deeper in the gap, and nothing here shows that it is a shallow acceptor.", "A learned potential (PET-OMat) gave DFT its first guess, and found no other low minimum by pushing the atoms around this vacancy. Four further starting structures for DFT had a new bond between two of the vacancy's anions. Those gave no clearly lower form. Also relaxed: the same site from a starting structure with bonded anions, 1.01 eV higher (its largest move is O's 1.12 Å and its shortest new contact is O–O at 1.48 Å); the same site from a starting structure with bonded anions, 1.71 eV higher (its largest move is O's 1.16 Å and its shortest new contact is O–O at 1.57 Å)."]}, "run_times": {"this_property": ["The learned potential PET-OMat, relaxations of a supercell with a vacancy (127 atoms, 1 defect position): 2.4 min on 16 vCPUs (AMD EPYC).", "r²SCAN relaxation in a fixed cell, 9 runs (4 k-points): from 36 s (128 atoms, 6 steps) to 2.6 min (127 atoms, spin-polarised, 9 steps) on 16 vCPUs (AMD EPYC), summing to 13 min.", "r²SCAN single point, 20 runs: from 16 s (32 atoms, 48 k-points) to 92 s (127 atoms, 12 k-points, spin-polarised) on 16 vCPUs (AMD EPYC), summing to 18 min.", "r²SCAN single point (32 atoms, 16 k-points): 16 s on 4 vCPUs (AMD EPYC).", "Together these used 8.9 vCPU-hours.", "Its runs, timed or not, include those on the perfect crystal, but not any shared ones behind its element's energy."]}}